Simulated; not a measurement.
{"formula": "CsLiNpSe3", "space_group": "Cmcm", "property": "Bader charges", "method": {"name": "r²SCAN+rVV10, with Bader's analysis of the density", "program": "our DFT code", "known_error": "In our tests on over 100 crystals, our DFT code's and VASP's mean charges of an element differed by 0.01 e in the median, and by about 0.3 e at most, in perchlorates, where our DFT code's match a calculation with all the electrons."}, "notes": ["Sites are numbered by element in the order of the structure's list, and are given only where an element's atoms differ by 0.05 e or more.", "A Bader charge is not an oxidation state: in a salt it's usually smaller, and in an alloy it also counts how the atoms share the space.", "Our own script averages the atoms' charges, and gives any maximum of the density on a bond between two like atoms of a non-metal or metalloid to those atoms.", "The values leave out spin–orbit coupling.", "The remaining notes are on the crystal's structure and ground state.", "A partly filled 5f shell has several states in r²SCAN, and a calculation can end in one that is up to 0.1 eV per atom above the lowest, with another gap and another ranking of the magnetic orders.", "The ground state's moments on neptunium are the spins alone, without the orbital moments that spin–orbit coupling brings. The real moments on neptunium, and their order, may be quite different, or they may vanish.", "r²SCAN puts the filled 5f levels of neptunium too high and the empty ones too low, so the real gap may be much wider than r²SCAN's.", "With spin–orbit coupling a gap in r²SCAN+rVV10 is usually too narrow, so it needn't be nearer the real one than the gap without.", "r²SCAN+rVV10 can choose the wrong magnetic order, or give one to a crystal that really has none."], "caution": "The crystal's structure or ground state is in some doubt; see the notes after the results.", "values": {"mean_charges_e": {"Cs": 0.8, "Li": 0.87, "Np": 1.91, "Se": -1.19}, "charges_of_unlike_sites_e": {"Se1": -1.25, "Se2": -1.16}, "mean_basin_volumes_Å3": {"Cs": 37.7, "Li": 3.5, "Np": 20.5, "Se": 38.7}}, "structure": {"cell": {"a": 4.24, "b": 15.312, "c": 10.95}, "sites": [["Cs", "4c", 0, 0.2603, 0.25], ["Li", "4c", 0, 0.5403, 0.25], ["Np", "4a", 0, 0, 0], ["Se", "4c", 0, 0.9514, 0.25], ["Se", "8f", 0, 0.3814, 0.5477]], "relaxed_in": "r²SCAN+rVV10", "starting_structure": "a calculated one from the Open Quantum Materials Database"}, "ground_state": {"method": "r²SCAN+rVV10", "program": "our DFT code", "energy_above_hull_meV_per_atom": 0, "magnetic_order": "ferromagnetic", "kind_of_order_is_decided_in_this_method": false}, "notes_on_the_results": {"notes": ["The remaining notes are on the crystal's structure and ground state.", "The magnetic order is undecided, since the lowest states are too close to rank with confidence."]}, "run_times": {"this_property": ["Our DFT code, r²SCAN+rVV10 single point with Bader charges (12 atoms, 81 k-points, spin-polarised): 2.8 min on 16 vCPUs (Intel Xeon)."]}}